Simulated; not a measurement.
{"formula": "Sr2InSn5", "space_group": "Immm", "property": "orbital make-up of the electronic states", "method": {"name": "r²SCAN, with Löwdin's projections of the states", "program": "our DFT code", "known_error": "In our tests on 61 crystals, our DFT code and VASP agreed within 0.05 eV on a centre and 1 point on a share nine times in ten, but another choice of orbitals often changes a share by 10 to 60% of itself, and typically moves a centre by 0.1 eV, or by 0.3 for an early metal's d and 0.7 for a metal's p."}, "notes": ["Our DFT code projects the states on free atoms' orbitals, made orthogonal by Löwdin's method, and our own script averages over energy, so counts and shares are approximate.", "A shell's centre is the mean energy of the middle 80% of its filled states, over all its element's atoms, and its marks are the means around their 10% and 90% points. Its count includes its share of the bonds, so a formally empty shell has one too.", "Energies are from the Fermi level, and states are counted down to −17 eV. A shell may have gaps between its marks, so its centre is a mean and needn't be a level. Weight in a distant band can pull a mark far out, and the centre too.", "Densities of states are of both spins, and are converged to about 5%, except beside narrow peaks and in dips. Those at the Fermi level are averaged over about 0.1 eV, so beside a steep edge they take in its tail.", "The rest of the states lies in shells that aren't named, such as most elements' outer s, or in no orbital, as between the atoms. Most metals' empty p shells aren't projected on, so their neighbours' counts and shares take in part of that weight.", "The empty d shell of Sr is projected on for the shares, and not for the counts.", "The d shell of Sr is wide enough to take in part of the neighbours' states, so its weight at the Fermi level can be too high.", "These states are calculated without spin–orbit coupling, which would split In 5p and Sn 5p.", "The remaining notes are on the crystal's structure and ground state.", "r²SCAN puts grey tin, the reference for Sn, about 0.1 eV per atom too far below white tin, the metal (against the real difference in Mehl et al., arXiv:2010.07168). So a metal's formation energy can be about 0.1 eV too high for each Sn atom, as our fit to measured intermetallics also finds, with a wide scatter. That changes its energy above the hull only where elemental Sn is a competing phase."], "values": {"filled_shells": {"In 5s": {"electrons_per_atom": 1.3, "centre_eV": -5.27, "lower_mark_eV": -8.5, "upper_mark_eV": -1.7}, "In 5p": {"electrons_per_atom": 2.1, "centre_eV": -3.03, "lower_mark_eV": -8.2, "upper_mark_eV": -0.6}, "Sn 5s": {"electrons_per_atom": 1.6, "centre_eV": -7.03, "lower_mark_eV": -9.5, "upper_mark_eV": -2.7}, "Sn 5p": {"electrons_per_atom": 2.8, "centre_eV": -2.6, "lower_mark_eV": -6.9, "upper_mark_eV": -0.6}}, "states_at_the_fermi_level_per_eV_per_atom": 0.44, "mean_states_per_eV_per_atom_in_ranges_from_the_fermi_level": {"−1.5 to 0 eV": 0.49, "−0.3 to 0 eV": 0.41, "0 to 0.3 eV": 0.46, "0 to 1.5 eV": 0.47}, "shares_at_the_fermi_level_percent": {"Sn 5p": 58, "Sr 4d": 15, "Sn 5s": 11, "In 5p": 9, "In 5s": 3, "the rest": 4}, "states_at_the_fermi_level_per_eV_per_atom_of_its_element": {"Sr 4d": 0.27, "In 5s": 0.11, "In 5p": 0.32, "Sn 5s": 0.077, "Sn 5p": 0.41}}, "structure": {"cell": {"a": 6.322, "b": 6.71, "c": 10.772}, "sites": [["Sr", "4g", 0, 0.2517, 0], ["In", "2b", 0, 0.5, 0.5], ["Sn", "2c", 0.5, 0.5, 0], ["Sn", "8m", 0.2504, 0, 0.2482]], "relaxed_in": "r²SCAN", "starting_structure": "a calculated one from the Alexandria database"}, "ground_state": {"method": "r²SCAN", "program": "our DFT code", "energy_above_hull_meV_per_atom": 123, "magnetic_order": "none"}, "notes_on_the_results": {"notes": ["Within 1.5 eV of the Fermi level the density of states, per eV and atom and averaged over about 0.1 eV, is highest (0.61) at −1.25 eV. Within 1.5 eV of the Fermi level it is lowest (0.38) at −0.30 eV."]}, "run_times": {"this_property": ["Our DFT code, r²SCAN single point with density of states, 2 runs (8 atoms, 7×7×7 k-mesh, 12×12×12 k-mesh for the density of states): 26 s each on 16 vCPUs (AMD EPYC).", "Of these, the runs added for the analysis of the shells (methods run: r²SCAN) used 6.9 vCPU-minutes.", "Of these, the runs added for the analysis of the Fermi level (methods run: r²SCAN) used 6.9 vCPU-minutes.", "A calculation may also rest on runs that weren't added for it."]}}